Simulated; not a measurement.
{"formula": "Na2Pb3ThSe6", "space_group": "C2/m", "property": "refractive index and optical absorption", "method": {"name": "r²SCAN+rVV10 by independent particles, moved to HSE06's gap, without excitons, local fields, phonons or spin–orbit coupling", "program": "dft", "known_error": "In our tests on 54 crystals with direct gaps over 1.2 eV, it missed the refractive index measured below the gap by 3% on average, while Abbe numbers were about a quarter too high, and absorption near the edge was often only half the measured."}, "notes": ["If p, d or f levels of Pb form a band edge, spin–orbit coupling mixes them, which can shrink the spread between polarisations.", "The onsets share the error of HSE06's gap. In our tests on 56 compounds of Tl, Pb or Bi, HSE06 without spin–orbit coupling missed the measured gap by 0.5 eV on average, and was usually too wide.", "Coordinates of k are in the reciprocal axes of the conventional cell.", "The remaining notes are on the crystal's structure and ground state.", "The gap in r²SCAN+rVV10 is typically 20 to 30% too narrow, by our tests.", "With spin–orbit coupling a gap in r²SCAN+rVV10 is usually too narrow, so it needn't be nearer the real one than the gap without."], "caution": "Some of these results are doubtful; see the notes after them.", "values": {"refractive_index_at_long_wavelengths": 2.89, "electronic_permittivity": 8.36, "refractive_index_at_589_nm": 3.24, "refractive_index_at_589_nm_by_polarisation": {"along b": 3.18, "along a": 3.18, "perpendicular to the ab plane": 3.36}, "birefringence_at_long_wavelengths": 0.118, "birefringence_at_589_nm": 0.179, "abbe_number": null, "onset_of_direct_absorption_at_1_per_μm_eV": 2.72, "onset_above_band_gap_eV": 0.49, "onset_of_direct_absorption_at_10_per_μm_eV": 3.09, "direct_absorption_at_589_nm_per_μm": 0, "efficiency_of_an_ideal_solar_cell_0.5_μm_thick_by_direct_absorption_percent": 9.9}, "structure": {"cell": {"a": 7.393, "b": 12.782, "c": 7.5, "beta": 108.84}, "sites": [["Na", "4g", 0, 0.1673, 0], ["Pb", "2c", 0, 0, 0.5], ["Pb", "4h", 0, 0.3339, 0.5], ["Th", "2b", 0, 0.5, 0], ["Se", "4i", 0.261, 0, 0.2454], ["Se", "8j", 0.24, 0.3402, 0.2363]], "relaxed_in": "r²SCAN+rVV10", "starting_structure": "a calculated one from the Alexandria database"}, "ground_state": {"method": "r²SCAN+rVV10", "program": "dft", "energy_above_hull_meV_per_atom": 11, "magnetic_order": "none"}, "notes_on_the_results": {"notes": ["Every transition is moved up by 0.20 eV, which makes the least direct gap 2.24 eV, as in HSE06. That is also its band gap.", "The transition across r²SCAN+rVV10's least direct gap, at the zone-boundary point k = (0, 0, 0.5), is allowed: its Kane energy 2|p|²/m is 1.04 eV, as a mean over polarisations.", "Direct absorption that is under 1 per μm, but can still matter in a thick piece, begins at the least direct gap of 2.24 eV.", "Some polarisation reaches 1 per μm at 2.40 eV, and at 2.84 eV all of them do, a spread of 0.43 eV. The first polarisation lies nearly perpendicular to the ab plane and the last nearly perpendicular to the bc plane, 81° apart.", "Up to 9 eV, the mean ε₂, smoothed by 0.1 eV, has a peak of 21 at 4.1 eV.", "The mean index rises by 0.3495 from 656 to 486 nm, for an Abbe number of 6.4, which doesn't count, since the crystal absorbs at or near those wavelengths.", "Sunlight (AM1.5G) offers 10.0 mA/cm² above the band gap of 2.24 eV, of which a film 500 nm thick on a mirror, with no reflection at its front, absorbs 5.6. With only the radiative loss of a perfect absorber with that gap, a film's efficiency would be 9.9%.", "Spin–orbit coupling, which is left out, narrows the least direct gap by 0.44 eV, and may move the onsets by as much. The absorption at 589 nm could then be much stronger. A solar cell's efficiency could be far from this one."]}, "run_times": {"this_property": ["HSE06 single point with band energies (12 atoms, 3×3×3 k-mesh, bands at 8 k-points): 28 s on 16 vCPUs (Intel Xeon).", "r²SCAN+rVV10 single point with independent-particle optics (12 atoms, 60 k-points, 30-point k-mesh for the optics, 156 bands, k·p interpolation between the k-points): 2.3 min on 4 vCPUs (Intel Xeon).", "r²SCAN+rVV10 single point with independent-particle optics (12 atoms, 60 k-points, 1 k-point for the optics, 35 empty bands): 43 s on 4 vCPUs (Intel Xeon).", "Together these used 19 vCPU-minutes."]}}